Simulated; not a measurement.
{"property": "capture of carriers at a defect's level", "host": "4H-SiC", "formula": "SiC", "space_group": "P6_3mc", "defect": "Al on a site of Si next to vanadium (V, which isn't a vacancy) on a site of Si", "symbol": "Al_Si–V_Si", "level": "(-1/-2)", "lies_on": "the hexagonal site of Si and the quasi-cubic site of Si", "series": ["Capture at the levels of Al_Si–V_Si in 4H-SiC", "Capture at the (-1/-2) level of Al_Si in 4H-SiC, alone and with a neighbouring defect", "Capture at the (-1/-2) level of V_Si in 4H-SiC, alone and with a neighbouring defect"], "method": "Every value is calculated by DFT, and not measured, in our plane-wave PAW DFT code. Each is under its method's name: the screened hybrid HSE06; DD-r²SCAN, which is r²SCAN with a share of 1/ε∞ = 0.151 of unscreened exact exchange; the middle-range hybrid HISS; or plain r²SCAN, whose gap is too narrow. The cell has 160 sites, on r²SCAN's lattice, with a shifted 2×2×2 k-mesh and smooth cutoffs centred on 390 eV (HSE06, DD-r²SCAN, HISS and r²SCAN). Each charge's start came from a search of many sites, shapes and spins in r²SCAN and HSE06, on an earlier build. HSE06 relaxed those starts. To find two states that a downhill path joins, one charge's structure is then given the other charge and relaxed. Each method relaxed both states at those spins, and followed each along the line through the minima, with closed shells kept unpolarised. Lower electronic states were searched for at both minima's structures, and not at the other points. The points take a looser SCF tolerance than the default, which moved a test's energy by under 0.2 meV. Where the carrier leaves its orbital on the defect, the difference of the two curves is extended as a straight line. Levels have Kumagai and Oba's correction (Phys. Rev. B 89, 195205), and count from that method's own band edges. The ions beyond the cell are added, as a second vibration that a point charge displaces, to the relaxation energies, Huang–Rhys factors, light, barriers and cross-sections. Cross-sections follow Alkauskas, Yan and Van de Walle (Phys. Rev. B 90, 075202), on each method's anharmonic curves. All take HSE06's electron–phonon coupling with the bands within 26 meV of the edge, uncorrected for the cell's charge, and a point charge's Sommerfeld factor at HSE06's harmonic mean mass. That analysis is by our own code. There is no spin–orbit coupling, dispersion term, vibrational entropy or narrowing of the gap by vibrations.", "lab_check": {"result": "This kind missed most of the marks that were set before it was compared with measurements. Only its levels passed. The figures are HSE06's, mostly for Si, Ge and GaN, and no gate oxide or silicon nitride was checked.", "levels": "Passed in HSE06 and DD-r²SCAN, and missed in the other two. 55 of 57 were found, and missed by 0.13 eV on average (10% of the gap), and by up to 0.67. DD-r²SCAN's missed by 0.13, HISS's by 0.18 and r²SCAN's by 0.28. Differences within a host missed by 0.14 eV, which is 90% of their mean size, though those over 0.2 eV had the right sign in 93% of pairs. The only three in oxides (Ga₂O₃ and ZnO) were all about 0.4 eV too shallow (34 to 71% of their depth). HSE06's gaps of GaN and AlN are 8% too narrow, and the other hybrids' 5 to 16% too wide. Oxides' gaps may be further off.", "relaxation_energies": "Missed. 20 were too large by 0.17 eV on average (53% of the measured mean), as an offset and not a factor, and the other hybrids' were larger still. In GaN about 0.07 eV of that comes from how the measured ones are defined. Changes within a host were good to 28%, and those over 0.1 eV had the right sign in 96% of pairs. Ten phonon energies were 37% too low, largely as they leave out the ions beyond the cell.", "light": "Missed. All 16 energies were too low, by 0.45 eV on average (17%; DD-r²SCAN's missed by 12% and HISS's by 11%) and by up to 1.3 in ZnO, though changes over 0.2 eV within a host all had the right sign. Ten widths in GaN were within 11% on average, but their order was unreliable.", "cross_sections": "Missed badly. 30 of 44 got a value. The 16 that release under three times their relaxation energy were off by a median factor of 10, and by up to 10⁵. The other 14 were off by a median factor of about 6,000, and by up to 10¹⁰ or more, nearly all too low, as were all 7 at attractive centres.", "barriers": "Missed. The cross-sections' own had a value for only 11, which missed by 0.02 eV on average, or as much as their size. Of the 16 classical barriers on the curves, 8 were under 0.1 eV, and the rest were 0.12 to 2.3 eV. So a high barrier or a small cross-section here doesn't show that the real capture is slow."}, "known_error": "A random sample, of 69 levels of 25 defects, was repeated in HSE06 in a cell about twice as large, at one k-point. In gaps over 2 eV the levels moved by 0.3% of the gap on average, the relaxation energies by 1.5% of their mean and the barriers by 5% of theirs. In narrower gaps those were 1.3%, 7% and 27%, the last mostly in a few cases. Cross-sections typically moved under twofold, but at worst by over 10⁵ (in Ge). By the later, fuller set of those repeats, about one in nine distances between the minima, and one in seven Huang–Rhys factors, moved by 10% or more. Searching 26 crossings in all coordinates changed their barriers by about 20% of their mean, and lowered 5 by over 0.1 eV. In a small cell, VASP's HSE06 repeated 172 sums of the two relaxation energies to 0.3% of their mean in the wider gaps, and to 0.5% in the narrower. In one more it ended in another electronic state, and was 55% higher. A barrier that rests on an extended curve is rough. Searching 61 defects again, with three times the random moves, found a lower state at 7 of their 183 stable charges (4%).", "definitions": "Q is the mass-weighted distance along the straight line from the higher charge's minimum (x = 0) to the lower's (x = 1). A charge's relaxation energy is its energy at the other's structure above its own minimum. Its phonon energy is from the cell's curvature along Q about that minimum, and its Huang–Rhys factor counts the phonons in its relaxation. A barrier on the curves is the least classical energy at which the two states meet, with the carrier at its band's edge. Tunnelling or a crossing off the line can make a real activation energy far lower, and a repulsive centre's field adds to it. Marcus's is (released − λ)²/4λ, for the mean relaxation energy λ, where the two are within twofold. A capture is inverted if it releases more than the final charge's relaxation energy. Light's energies are vertical ones, between the level and that band's edge. They're given where they lie in the gap and both charges keep the carrier on the defect, and don't show that it glows. A width is at half height, for a Gaussian. It takes one vibration along the line for all those in the cell, and so is narrower than they would give wherever soft and stiff ones both take part. A cross-section is for direct capture by many phonons alone, into one final structure, and is the coefficient over √(3kT/m), with the density-of-states mass. It leaves out capture through excited or hydrogen-like states, other vibrations, Auger capture and light, so a real one can be far larger. The carrier is taken to be in its band, though many oxides trap holes by themselves. A host's atom between the sites, with an empty site beside it, has sometimes just swung aside by about 1 Å, with its bonds whole. A small v is a vacancy.", "notes_with_values_in_HSE06_unless_they_name_another_method": ["Some of these results are doubtful; see the notes after them."], "band_gap_eV": {"HSE06": 3.14, "DD-r²SCAN": 3.5, "HISS": 3.68, "r²SCAN": 2.61}, "level_above_valence_band_eV": {"HSE06": 2.56, "DD-r²SCAN": 2.64, "HISS": 2.59, "r²SCAN": 2.35}, "distance_between_the_minima_u½Å": {"HSE06": 0.65, "DD-r²SCAN": 0.65, "HISS": 0.69, "r²SCAN": 0.62}, "longest_move_of_an_atom_Å": {"HSE06": 0.07, "DD-r²SCAN": 0.07, "HISS": 0.08, "r²SCAN": 0.06}, "part_of_each_relaxation_energy_from_ions_beyond_the_cell_eV": 0.09, "states": [{"charge": -1, "net_spin_μB": 1, "structure_in_HSE06": "One Al lies on a 4-fold site of Si, with 4 C at 1.97 to 2.00 Å. One V lies on a 4-fold site of Si, with 4 C at 1.92 to 1.98 Å. Those two atoms are 3.09 Å apart.", "relaxation_energy_eV": {"HSE06": 0.4, "DD-r²SCAN": 0.4, "HISS": 0.46, "r²SCAN": 0.35}, "phonon_energy_meV": {"HSE06": 79, "DD-r²SCAN": 80, "HISS": 82, "r²SCAN": 76}, "Huang_Rhys_factor": {"HSE06": 4.7, "DD-r²SCAN": 4.7, "HISS": 5.2, "r²SCAN": 4.1}}, {"charge": -2, "net_spin_μB": 2, "structure_in_HSE06": "One Al lies on a 4-fold site of Si, with 4 C at 1.95 to 1.99 Å. One V lies on a 4-fold site of Si, with 4 C at 2.00 to 2.04 Å. Those two atoms are 3.12 Å apart.", "relaxation_energy_eV": {"HSE06": 0.4, "DD-r²SCAN": 0.4, "HISS": 0.46, "r²SCAN": 0.34}, "phonon_energy_meV": {"HSE06": 77, "DD-r²SCAN": 78, "HISS": 80, "r²SCAN": 74}, "Huang_Rhys_factor": {"HSE06": 4.8, "DD-r²SCAN": 4.8, "HISS": 5.4, "r²SCAN": 4.1}}], "electron_capture": {"reaction": "Al_Si–V_Si(-1) + e⁻ → Al_Si–V_Si(-2)", "centre": "repulsive", "energy_released_eV": {"HSE06": 0.58, "DD-r²SCAN": 0.86, "HISS": 1.09, "r²SCAN": 0.26}, "barrier_on_the_curves_eV": {"HSE06": 0.02, "r²SCAN": 0.01}, "Marcus's_barrier_eV": {"HSE06": 0.02, "DD-r²SCAN": 0.13, "HISS": 0.22, "r²SCAN": 0.01}, "emitted_light_eV": {"HSE06": 0.18, "DD-r²SCAN": 0.46, "HISS": 0.63}, "its_width_at_0_K_eV": {"HISS": 0.48}, "absorbed_light_that_frees_the_carrier_eV": {"HSE06": 0.98, "DD-r²SCAN": 1.27, "HISS": 1.54, "r²SCAN": 0.6}, "direct_multiphonon_cross_section_at_300_K_cm²": {"HSE06": 2.7e-18, "DD-r²SCAN": 6e-19, "HISS": 2.1e-19, "r²SCAN": 2.6e-18}, "its_range_among_the_hybrids_in_decades": 1.1, "in_HSE06": {"coupling_eV_per_u½Å": 0.018, "coupling_taken_at": "Al_Si–V_Si(-2)", "Sommerfeld_factor_at_300_K": 0.014, "coefficient_at_300_K_cm³_per_s": 5.3e-11, "cross_section_cm²": {"150 K": 7.7e-19, "450 K": 4.7e-18}, "its_activation_energy_near_300_K_eV": 0.04}}, "hole_capture": {"reaction": "Al_Si–V_Si(-2) + h⁺ → Al_Si–V_Si(-1)", "centre": "attractive", "energy_released_eV": {"HSE06": 2.56, "DD-r²SCAN": 2.64, "HISS": 2.59, "r²SCAN": 2.35}, "barrier_on_the_curves_eV": {"HSE06": "over 2.5", "DD-r²SCAN": "over 2.5", "HISS": "over 2.5", "r²SCAN": "over 2.5"}, "Marcus's_barrier_eV": {"HSE06": "over 2.5", "DD-r²SCAN": "over 2.5", "HISS": 2.49, "r²SCAN": "over 2.5"}, "emitted_light_eV": {"HSE06": 2.16, "DD-r²SCAN": 2.24, "HISS": 2.14, "r²SCAN": 2.0}, "its_width_at_0_K_eV": {"HSE06": 0.44, "DD-r²SCAN": 0.44, "HISS": 0.47, "r²SCAN": 0.41}, "absorbed_light_that_frees_the_carrier_eV": {"HSE06": 2.96, "DD-r²SCAN": 3.04, "HISS": 3.05}, "doubts_on_the_cross_section": "In HSE06 the capture releases over three times its relaxation energy, where one vibration gives far too little, and other routes usually take over. An attractive centre often captures much faster through its hydrogen-like states.", "direct_multiphonon_cross_section_at_300_K_cm²": {"HSE06": "under 1e-24", "DD-r²SCAN": "under 1e-24", "HISS": "under 1e-24", "r²SCAN": "under 1e-24"}, "in_HSE06": {"coupling_eV_per_u½Å": 0.0055, "coupling_taken_at": "Al_Si–V_Si(-1)", "Sommerfeld_factor_at_300_K": 27.0}}, "agreement_between_methods": {"the_level_lies": {"in the gap's upper half": "HSE06, DD-r²SCAN, HISS and r²SCAN"}, "the_lower_barrier_on_the_curves_is": {"the electron's": "HSE06, DD-r²SCAN, HISS and r²SCAN"}, "the_electron's_capture_is": {"inverted": "HSE06, DD-r²SCAN and HISS", "not inverted": "r²SCAN"}, "the_hole's_capture_is": {"inverted": "HSE06, DD-r²SCAN, HISS and r²SCAN"}, "range_of_λ_among_the_hybrids_as_percent_of_its_mean": 14}, "atoms_in_HSE06": {"orbital_that_takes_the_carrier": "By Löwdin's projections at x = 0.5 and one k-point, which can make like atoms differ, it has 82% on V1 (mostly d), and 1% on the half of the atoms that is furthest from the defect.", "bonds_and_near_distances_that_change_most_Å_from_-1_to_-2": ["C1–V1 1.918 → 2.002", "C5–V1 1.975 → 2.037", "C3–V1 1.972 → 2.034", "C1–Al1 1.998 → 1.949", "C6–V1 1.978 → 2.024", "Si1–C6 1.879 → 1.841"], "columns": "atom | place at x = 0, in Å from the defect's middle | move to x = 1, in Å | moments at x = 0 and 1, in μB | Bader charges likewise", "nearest_atoms": ["Al1 | 0.00 -0.88 1.27 | 0.00 0.01 0.01 | 0.00 0.01 | 2.37 2.37", "V1 | 0.00 0.88 -1.27 | 0.00 0.01 -0.02 | 0.95 1.75 | 1.66 1.52", "C1 | 0.00 1.02 0.65 | 0.00 -0.03 0.07 | -0.01 0.01 | -2.55 -2.70", "C2 | 1.61 -1.81 0.62 | 0.00 0.00 0.00 | 0.00 0.00 | -2.92 -2.92", "C3 | 1.61 -0.06 -1.90 | 0.06 -0.02 -0.01 | 0.00 0.02 | -2.60 -2.71", "C4 | -1.61 -1.82 0.62 | 0.00 0.00 0.00 | 0.00 0.00 | -2.92 -2.92", "C5 | -1.61 -0.06 -1.90 | -0.06 -0.02 -0.01 | 0.00 0.02 | -2.60 -2.71", "C6 | 0.00 2.76 -1.88 | 0.00 0.06 -0.04 | 0.00 0.02 | -2.59 -2.70", "C7 | 0.00 -0.88 3.25 | 0.00 -0.01 0.02 | 0.00 0.00 | -2.90 -2.91", "Si1 | 0.00 2.68 -3.76 | 0.00 0.02 0.00 | 0.00 0.01 | 2.85 2.86"]}, "curves_in_HSE06": {"columns": "x | Q in u½Å | the cell's energy in eV above its own minimum, of Al_Si–V_Si(-1) | of Al_Si–V_Si(-2). Brackets mark a point that the curve leaves out, as one charge's electrons are changing their state there or before it, and a dash one that wasn't obtained.", "points": ["-2.70 | -1.77 | 2.610 | (3.903)", "-2.01 | -1.32 | 1.410 | 2.860", "-1.34 | -0.88 | 0.610 | 1.721", "-0.66 | -0.43 | 0.145 | 0.862", "0.00 | 0.00 | 0.000 | 0.309", "0.25 | 0.16 | 0.020 | 0.173", "0.50 | 0.33 | 0.079 | 0.076", "0.75 | 0.49 | 0.177 | 0.019", "1.00 | 0.65 | 0.312 | 0.000", "1.68 | 1.10 | 0.856 | 0.137", "2.42 | 1.59 | 1.733 | 0.594", "3.20 | 2.09 | 2.932 | 1.393", "4.02 | 2.63 | 4.501 | 2.591"]}, "host_crystal": {"primitive_cell_Å": ["3.0779 0.0000 0.0000", "-1.5390 2.6655 0.0000", "0.0000 0.0000 10.0772"], "supercell_matrix": [[0, 4, 0], [2, -1, -1], [-5, -2, 0]], "nearest_image_Å": 12.3, "means_over_directions_in_r²SCAN": {"optical_permittivity": 6.64, "static_permittivity": 10.0, "mean_longitudinal_optical_phonon_meV": 121}, "masses_of_one_band_and_valley_in_HSE06": {"electron": {"density_of_states": 0.35, "harmonic_mean": 0.34}, "hole": {"density_of_states": 1.6, "harmonic_mean": 0.68}}}, "notes_on_the_results": {"notes_with_values_in_HSE06_unless_they_name_another_method": ["In the search for starts this pair at -2 lay above its separated parts at every Fermi level, so there it isn't bound, and would last only while they can't move."]}, "run_times": ["HSE06 relaxation and search for lower electronic states in our DFT code, 3 runs (160 atoms): 26 to 36 s each on one H100.", "HSE06 in our DFT code: both charges' relaxations, the points of both curves, and the searches for lower electronic states (160 atoms): 236 s on one H100.", "HSE06 relaxation of the perfect supercell, and band edges in the primitive cell, in our DFT code (160 atoms): 12 s on one H200.", "HSE06 electron–phonon couplings with the band edges in our DFT code (160 atoms): 150 s on one H100.", "DD-r²SCAN in our DFT code: both charges' relaxations, the points of both curves, and the searches for lower electronic states (160 atoms): 281 s on one H100.", "DD-r²SCAN relaxation of the perfect supercell, and band edges in the primitive cell, in our DFT code (160 atoms): 15 s on one H100.", "HISS in our DFT code: both charges' relaxations, the points of both curves, and the searches for lower electronic states (160 atoms): 317 s on one H100.", "HISS relaxation of the perfect supercell, and band edges in the primitive cell, in our DFT code (160 atoms): 33 s on one H200.", "r²SCAN in our DFT code: both charges' relaxations, the points of both curves, and the searches for lower electronic states (160 atoms): 1,317 s on 32 vCPUs (AMD EPYC 9755).", "r²SCAN relaxation of the perfect supercell, and band edges in the primitive cell, in our DFT code (160 atoms): 17 s on 32 vCPUs (AMD EPYC)."]}